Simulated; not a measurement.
{"formula": "In6MoO12", "space_group": "R-3", "property": "point defect", "of": {"defect": "In on Mo's site"}, "method": {"name": "r²SCAN supercell at one k-point, searched from several starting structures in PBEsol, corrected for its size, and set against HSE06's band edges", "program": "VASP 6.6.1, with our DFT code for the band edges and the permittivity, and pydefect 0.10.1 for the correction"}, "notes": ["Charges from +1 to −3 were calculated, in a supercell of 76 atoms whose images lie 9.5 Å apart. There, at one mean-value k-point, away from Γ, VASP relaxed 19 defect structures with PBEsol, and then, with r²SCAN, the best at each charge that the defect held. A relaxation stops, often at its first step in the second functional, once it is predicted to gain under 4 meV more in the first or 8 meV in the second, and that gain is counted. One that runs out of steps may have up to 50 meV left. The size correction (after Kumagai and Oba) uses a static permittivity of 21 to 99 by axis.", "This In has no valence electron left to give once the defect's charge is −3, so at +1 the further holes are on the host's atoms. Only the nearest neighbours are listed, so longer bonds may be left out. In such a compound of Mo, HSE06's gap may be too wide as well as too narrow, and the levels' depths err with it. The edges' error also passes into the formation energies of charged states, and of those with a shallow or localised carrier.", "The remaining notes are on the crystal's structure and ground state.", "The gap in r²SCAN is typically 20 to 30% too narrow, by our tests."], "caution": "Some of these results are doubtful; see the notes after them.", "structure": {"cell": {"a": 9.508, "c": 8.951}, "sites": [["In", "18f", 0.0336, 0.2497, 0.6445], ["Mo", "3a", 0, 0, 0], ["O", "18f", 0.0172, 0.1768, 0.8814], ["O", "18f", 0.0195, 0.2187, 0.3946]], "relaxed_in": "r²SCAN", "starting_structure": "a calculated one from the Alexandria database"}, "values": {"host_band_gap_eV": 3.67, "stable_charges": null, "transition_levels": [{"charges": "0/-2", "above_valence_band_eV": null, "below_conduction_band_eV": null}, {"charges": "-2/-3", "above_valence_band_eV": null, "below_conduction_band_eV": null}], "formation_energy_with_fermi_level_at_valence_band_top_eV": {"0": null, "-2": null, "-3": 8.24}, "formation_energy_with_fermi_level_in_mid_gap_eV": 2.74, "growth_for_these_energies": {"favours_the_defect": "most", "chemical_potentials_from_elements_at_0_K_eV": {"In": -2.98, "Mo": -5.2}, "in_equilibrium_with": ["the phases into which the crystal would decompose, in its place", "O₂ gas at 1000 K and 1 bar", "solid In₂O₃ from the Materials Project", "solid In₂Mo₃O₁₂ from the Materials Project"]}, "opposite_growth": {"chemical_potentials_from_elements_at_0_K_eV": {"In": -1.38, "Mo": -2.0}, "in_equilibrium_with": ["the phases into which the crystal would decompose, in its place", "solid In₂O₃ from the Materials Project", "solid In₂Mo₃O₁₂ from the Materials Project", "solid MoO₂ from the Materials Project"], "adds_to_formation_energy_eV": 1.6}, "unpaired_electrons": {"0": null, "-2": 1, "-3": 0}}, "ground_state": {"method": "r²SCAN", "program": "our DFT code", "energy_above_hull_meV_per_atom": 32, "magnetic_order": "none"}, "notes_on_the_results": {"notes": ["Aligned by the mean electrostatic potential, HSE06's valence-band top lies 0.74 eV below r²SCAN's, and its conduction-band bottom 0.20 eV above r²SCAN's, whose gap is 2.73 eV with the supercell's settings. Unless it is said below, a deep level stays put while those edges move, so its depth changes by that edge's shift.", "It isn't clear whether one of its orbitals shifts with a band edge from r²SCAN to HSE06, which leaves its donor level unsettled.", "At a charge of −3, it has 6 O at 2.16 Å, where Mo had 6 O at 1.92 Å. At a charge of −2, with one unpaired electron and 55% of the atoms' spin on four O, it has 6 O at 2.15 Å, where Mo had 6 O at 1.92 Å. At a charge of 0, with one unpaired electron and 69% of the atoms' spin on three O, it has 6 O at 2.04 to 2.41 Å, where Mo had 6 O at 1.92 Å, and lies 0.3 Å off the site, and one O atom has moved 1.7 Å off its site, and two O have formed a bond of 1.43 Å. At a charge of +1, it has 6 O at 2.03 to 2.44 Å, where Mo had 6 O at 1.92 Å, and lies 0.4 Å off the site, and one O atom has moved 1.8 Å off its site, and two O have formed a bond of 1.39 Å.", "These energies put the crystal 32 meV per atom above its competing phases of other formulas, so it is taken as level with them, which narrows the chemical potentials' range or fixes them.", "The following capture's numbers are only for information, and aren't settled, since the energy of one of its two charges isn't. At a charge of −2 the defect can capture an electron from the conduction-band bottom, which frees 2.63 eV. The atoms then move, by 0.9 amu^½ Å in mass-weighted distance, and give 0.50 eV to phonons, so the emission peaks at 2.13 eV. Of that relaxation, 0.40 eV is the correction for the cell's size, mostly for the ions' polarisation beyond it. The motion and its forces are only those within the cell. By the forces that set off that motion, the phonons' mean energy is 61 meV. That makes the band 0.41 eV wide at half its height in the cold, and 0.45 eV at 300 K. The classical barrier to capture and the Huang–Rhys factor are too sensitive to the small forces that were left on the initial structure to be given. Any error in HSE06's gap passes into these energies. Stiff modes rule the phonons' mean energy, so a Huang–Rhys factor made from it would be a lower bound. The electron is taken from its band's edge, though by this method it first traps itself in this crystal, by 0.64 eV, which would lower the zero-phonon line by as much. In our tests in GaN, this method's emission peaks were 0.15 to 0.9 eV too low.", "This method gives each carrier all of its band edge's move from r²SCAN to HSE06, or none of it, though a carrier may really take a part. Carriers that several atoms near the defect share are given none, which may leave the calculated state too low at a charge of +1, 0, −1 and −2. So the energy at a charge of +1, −1 or −2 turns on that, and isn't settled. That leaves the list of stable charges and the levels (+1/0), (0/−2) and (−2/−3) unsettled.", "The energy at a charge of +1 turns on whether one of its orbitals shifts with a band edge from r²SCAN to HSE06, so neither that nor its levels are settled. Whether a charge more positive than 0 is stable isn't known, since that turns on an energy that this method can't give.", "O₂ is taken as no richer than at 1000 K and 1 bar, and all else is at 0 K. With the Fermi level near enough to the conduction-band bottom its energy is below zero, so it would form until it had pushed the Fermi level back.", "With two or more holes, this defect may have a lower structure than the search found, since two O atoms can then bond, and not every pair was tried. So the values that this is likeliest to change aren't given, and the others are for the structures that were found."], "on_the_method": {"known_error": "This sort of defect wasn't checked systematically, but donors' levels deeper than 0.1 eV were 0.4 eV from measured ones on average, and anion vacancies' 0.6 eV; formation energies were 0.5 eV off for Schottky and Frenkel pairs, nearly all in halides, and a like calculation of neutral oxygen vacancies was 0.8 eV off."}}, "run_times": {"this_property": ["Our DFT code, r²SCAN single point (19 atoms, 54 k-points): 9 s on 4 vCPUs (Intel Xeon 6975P-C).", "Our DFT code, HSE06 single point with band energies (19 atoms, 54 k-points, bands at 3 k-points): 57 s on 16 vCPUs (AMD EPYC).", "Our DFT code, r²SCAN single point with band energies (19 atoms, 100 k-points, bands at 4 k-points): 5 s on 16 vCPUs (Intel Xeon).", "Our DFT code, r²SCAN DFPT Γ-point phonons, permittivity and Born charges with their ground state (19 atoms, 81 k-points, further k-points of its own for the field's response): 62 s on 16 vCPUs (AMD EPYC).", "Our DFT code, r²SCAN DFPT Γ-point phonons with their ground state (19 atoms, 275 k-points): 84 s on 16 vCPUs (AMD EPYC).", "pydefect, finite-size charge corrections, 30 runs: 2 to 4 s each on 4 vCPUs, summing to 76 s.", "Its runs, timed or not, include those on the perfect crystal, and any on an element, but not those behind its hull of competing phases."]}}